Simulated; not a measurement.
{"formula": "Ba3Al", "space_group": "Cmcm", "property": "magnetic moments under pressure", "method": {"name": "r²SCAN, from cells of slightly less and more volume with the shape and atoms relaxed, at 0 K", "program": "dft", "known_error": "In our tests of r²SCAN on three strongly magnetic metals, the net moment's fall with pressure was within 12% of the measured one in two of them, but three times too small in YFe₂, and in 29 crystals whose d ln m/d ln V was 1 or more, another meta-GGA found no magnetic order in half, and typically differed by a factor of two in the rest."}, "caution": "The crystal's structure or ground state is in some doubt; see the notes after the results.", "values": {"log_moment_slope_with_log_volume": 0.66, "hydrostatic_bulk_modulus_GPa": 11.2}, "structure": {"cell": {"a": 4.601, "b": 15.868, "c": 11.216}, "sites": [["Ba", "4c", 0, 0.0704, 0.25], ["Ba", "8f", 0, 0.3535, 0.0686], ["Al", "4c", 0, 0.741, 0.25]], "relaxed_in": "r²SCAN", "starting_structure": "a calculated one from the Alexandria database"}, "ground_state": {"method": "r²SCAN", "program": "dft", "energy_above_hull_meV_per_atom": 61, "magnetic_order": "antiferromagnetic"}, "notes_on_the_results": {"notes": ["With 2% less and more volume (steps of 0.02 in ln V), and the shape and atoms relaxed, in the same magnetic order, the pressure changes by +0.23 and −0.22 GPa, which is a bulk modulus of 11.2 GPa. Each 1% of volume changes a by 0.27%, b by 0.34% and c by 0.39%.", "The integral of the spin density's size, which is 0.41 μB per atom, changes by −1.45% when squeezed and by +1.20% when stretched, so d ln m/d ln V is 0.66.", "The remaining notes are on the crystal's structure and ground state.", "DFT often gives a metal weak moments that the real one lacks, so this one's may not be real.", "In its magnetic order, a distortion shifts atoms by up to 0.03 Å, which is averaged out in the structure that is given."]}, "run_times": {"this_property": ["r²SCAN relaxation in a fixed cell, 9 runs (16 atoms, 120 k-points, spin-polarised): from 1.7 min (1 step) to 5.2 min (3 steps) on 16 vCPUs, summing to 26 min."]}}